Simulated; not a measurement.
{"formula": "CuAlCl4", "space_group": "P-42c", "property": "point defect", "of": {"defect": "Cl vacancy"}, "method": {"name": "r²SCAN supercell at one k-point, searched from several starting structures in PBEsol, corrected for its size, and set against HSE06's band edges", "program": "VASP 6.6.1, with our DFT code for the band edges and the permittivity, and pydefect 0.10.1 for the correction", "known_error": "Seven anion vacancies' levels were 0.6 eV from measured ones on average; formation energies were 0.5 eV off for Schottky and Frenkel pairs, nearly all in halides, and a like calculation of neutral oxygen vacancies was 0.8 eV off."}, "notes": ["Charges from +1 to −1 were calculated, in a supercell of 48 atoms whose images lie 10.9 Å apart. There, at one mean-value k-point, away from Γ, VASP relaxed seven defect structures with PBEsol, and then, with r²SCAN, the best at each charge that the defect held. A relaxation stops, often at its first step in the second functional, once it is predicted to gain under 4 meV more in the first or 8 meV in the second, and that gain is counted. One that runs out of steps may have up to 50 meV left. The size correction (after Kumagai and Oba) uses a static permittivity of 4.1 to 5.4 by axis.", "Cl₂ is taken as no richer than at 1000 K and 1 bar, and all else is at 0 K.", "The remaining notes are on the crystal's structure and ground state.", "r²SCAN puts Cu's and Ag's filled d levels too high, so such a compound's gap is typically 1 to 2 eV too narrow, and can close."], "caution": "Some of these results are doubtful; see the notes after them.", "structure": {"cell": {"a": 5.432, "c": 10.016}, "sites": [["Cu", "2e", 0, 0, 0], ["Al", "2b", 0.5, 0, 0.25], ["Cl", "8n", 0.2329, 0.2711, 0.6278]], "relaxed_in": "r²SCAN", "starting_structure": "a calculated one from the Materials Project"}, "values": {"host_band_gap_eV": 4.49, "stable_charges": [1, 0, -1], "transition_levels": [{"charges": "+1/0", "above_valence_band_eV": 1.98, "below_conduction_band_eV": 2.52}, {"charges": "0/-1", "above_valence_band_eV": 2.02, "below_conduction_band_eV": 2.47}], "formation_energy_with_fermi_level_at_valence_band_top_eV": {"+1": 0.64, "0": 2.62, "-1": 4.64}, "formation_energy_with_fermi_level_in_mid_gap_eV": 2.4, "growth_for_these_energies": {"favours_the_defect": "most", "chemical_potentials_from_elements_at_0_K_eV": {"Cl": -1.27}, "in_equilibrium_with": ["elemental Cu", "solid AlCl₃ from the Materials Project"]}, "opposite_growth": {"chemical_potentials_from_elements_at_0_K_eV": {"Cl": -1.2}, "in_equilibrium_with": ["Cl₂ gas at 1000 K and 1 bar"], "adds_to_formation_energy_eV": 0.07}, "unpaired_electrons": {"+1": 0, "0": 1, "-1": 0}, "capture_of_a_carrier": {"charge_before": 0, "captures": "electron", "zero_phonon_line_eV": 2.47, "relaxation_energy_eV": 0.91, "mean_phonon_energy_meV": 35, "huang_rhys_factor": null, "classical_barrier_to_nonradiative_capture_eV": 0.67, "emission_peak_if_radiative_eV": 1.56, "emission_width_at_300_K_eV": 0.55}}, "ground_state": {"method": "r²SCAN", "program": "our DFT code", "energy_above_hull_meV_per_atom": 0, "magnetic_order": "none"}, "notes_on_the_results": {"notes": ["Aligned by the mean electrostatic potential, HSE06's valence-band top lies 1.21 eV below r²SCAN's, and its conduction-band bottom 0.23 eV above r²SCAN's, whose gap is 3.05 eV with the supercell's settings. Unless it is said below, a deep level stays put while those edges move, so its depth changes by that edge's shift.", "At a charge of +1, one Al atom nearby moves 1.1 Å away from the site, and then has 3 Cl at 2.11 Å. At a charge of 0, with one unpaired electron and 62% of the atoms' spin on one Cu and one Al, its nearest Al (at first 2.16 Å away) moves about 0.15 Å inwards, and its nearest Cu (at first 2.33 Å away) moves about 0.5 Å inwards. At a charge of −1, one Cu atom nearby moves 1.4 Å towards the site, and then has 1 Al at 2.30 Å and 1 Cl at 2.33 Å.", "At a charge of 0 the defect can capture an electron from the conduction-band bottom, which frees 2.47 eV. The atoms then move, by 9.2 amu^½ Å in mass-weighted distance, and give 0.91 eV to phonons, so the emission peaks at 1.56 eV. Of that relaxation, 0.21 eV is the correction for the cell's size, mostly for the ions' polarisation beyond it. The motion and its forces are only those within the cell. By the forces that set off that motion, the phonons' mean energy is 35 meV, and so the Huang–Rhys factor is 26. That makes the band 0.42 eV wide at half its height in the cold, and 0.55 eV at 300 K. The two states' parabolas cross 0.67 eV up, which is the classical barrier to capture without light. Any error in HSE06's gap passes into these energies. Stiff modes rule the phonons' mean energy, and far softer ones the atoms' motion, so that Huang–Rhys factor can't be trusted. The electron is taken from its band's edge, though by this method it first traps itself in this crystal, by 0.64 eV, which would lower the zero-phonon line by as much. In our tests in GaN, this method's emission peaks were 0.15 to 0.9 eV too low.", "The charge 0 is stable by only 0.02 eV, which is within this method's error, so it may not be stable at all. Only the nearest neighbours are listed, so longer bonds may be left out. HSE06 often makes so wide a gap too narrow, by a few tenths of an eV or, in the widest, by over 2 eV, so levels may lie further from one edge or both than is given, and one just inside the true gap may be missed. The edges' error also passes into the formation energies of charged states, and of those with a shallow or localised carrier."]}, "run_times": {"this_property": ["Our DFT code, r²SCAN single point (12 atoms, 36 k-points): 6 s on 4 vCPUs (Intel Xeon 6975P-C).", "Our DFT code, HSE06 single point with band energies (12 atoms, 18 k-points, bands at 1 k-point): 29 s on 16 vCPUs (AMD EPYC).", "Our DFT code, r²SCAN single point with band energies (12 atoms, 64 k-points, bands at 4 k-points): 13 s on 4 vCPUs (AMD EPYC).", "Our DFT code, r²SCAN DFPT Γ-point phonons, permittivity and Born charges with their ground state (12 atoms, 36 k-points, further k-points of its own for the field's response): 62 s on 4 vCPUs (Intel Xeon 6975P-C).", "pydefect, finite-size charge corrections, 8 runs: 2 to 3 s each on 4 vCPUs, summing to 19 s.", "Its runs, timed or not, include those on the perfect crystal, and any on an element, but not those behind its hull of competing phases."]}}